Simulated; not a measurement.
{"formula": "Ca4Pt2Zn3", "space_group": "C2/m", "property": "optical response and colour of a metal", "method": {"name": "r²SCAN", "program": "dft", "known_error": "In our tests on 21 metals, its reflectance near 633 nm missed the measured one by 4 percentage points in the median, but by 19 to 28 in copper, TiN and AuAl₂, and in an earlier test by 38 in VN."}, "notes": ["The spectrum is that of independent particles, without local fields or spin–orbit coupling. The free electrons' damping isn't calculated, but taken as 0.1 eV. The transitions between bands are smeared by 0.1 eV, and their lifetimes, which would smooth peaks and dips, are left out.", "A reflectance is a flat surface's at normal incidence, and the colour is that of its mirror reflection in daylight. They and ε are means over polarisations. The film is free-standing and has that mean ε, and the sunlight is AM1.5G. The sphere is far smaller than the wavelength, and a value for a range is a mean over photon energy.", "The lowest plasmon is taken as the first energy at which ε₁ rises through zero with an ε₂ under 2, or under 5 if that zero is sharp. The strongest peak of energy loss can lie far higher. Over 8 eV ε₁ often grazes zero, so the plasmon can be many eV wide, and another zero could have counted. Its energy hasn't been tested against measurement."], "values": {"unscreened_plasma_energy_of_free_electrons_eV": 3.44, "least_unscreened_plasma_energy_over_polarisations_eV": 2.78, "polarisation_of_plasmon_and_onset": "in the direction in which the crystal conducts best", "lowest_plasmon_eV": 9.02, "interband_onset_eV": null, "reflectance_percent": {"450 nm": 53, "550 nm": 65, "633 nm": 64, "650 nm": 64}, "permittivity_at_633_nm": {"ε1": -9.0, "ε2": 13}, "interband_ε2": {"0.5 eV": 66, "0.75 eV": 44, "1 eV": 35, "1.25 eV": 24, "1.5 eV": 21, "2 eV": 13, "3 eV": 4.7, "5 eV": 4.6}, "plasmonic_quality_−ε1/ε2_at_633_nm": 0.68, "colour_CIELAB": {"L*": 84, "a*": -4, "b*": 10, "C*": 11}, "sunlight_absorbed_by_an_opaque_piece_percent": 37, "daylight_through_a_10_nm_film_percent": 38, "width_of_hyperbolic_range_eV": 0.0, "absorption_of_a_small_sphere_in_water_um2_per_um3": {"400 to 700 nm": 34, "700 to 1350 nm": 5.9}, "mean_interband_ε2_from_800_to_2500_nm": 35}, "structure": {"cell": {"a": 15.599, "b": 4.116, "c": 6.991, "beta": 108.77}, "sites": [["Ca", "4i", 0.2298, 0, 0.185], ["Ca", "4i", 0.4249, 0, 0.6354], ["Pt", "4i", 0.4018, 0, 0.0521], ["Zn", "2a", 0, 0, 0], ["Zn", "4i", 0.0974, 0, 0.7279]], "relaxed_in": "r²SCAN", "starting_structure": "a calculated one from the Alexandria database"}, "ground_state": {"method": "r²SCAN", "program": "dft", "energy_above_hull_meV_per_atom": 57, "magnetic_order": "none"}, "notes_on_the_results": {"notes": ["The free electrons' plasma energy is 3.44 eV (3.9 along b, 3.6 at 34° from c and 2.8 at 53° from a). The plasmon is given for light polarised in the direction in which the crystal conducts best. With the transitions between bands, the lowest plasmon lies at 9.02 eV, where that polarisation's ε₁ rises through zero and ε₂, with the free electrons' part, is 1.3.", "Up to 8 eV, the mean ε₂ of the transitions between bands has a local peak of 5.9 at 4.2 eV. For light polarised in the direction in which the crystal conducts best, the ε₂ of the transitions between bands is already over 1 at 0.3 eV, the lowest energy that is looked at, so no onset is given. A clear window, in which it stays under 1 just above the plasmon, is looked for only where the plasmon lies under 5 eV.", "At 633 nm, by axis, ε is −16 + 14i along b, −10 + 11i at 19° from c and −1.0 + 15i at 38° from a. Depending on the polarisation, the reflectance runs from 51 to 75%, a contrast of 24 points.", "Between 0.5 and 5 eV, a small sphere of it in water absorbs with its most prominent peak at 2.92 eV, where its cross-section for each volume is 59 μm² per μm³ and ε is −1.7 + 3.4i for the polarisation that absorbs most. By 5 eV that cross-section has risen further, to 93. The sphere's plasmon needs ε₁ near −3.5 and a small ε₂.", "From 3.15 eV to 4.64 eV, ε₁ is negative for one polarisation and positive for another, and that is the widest of several such stretches. But to count as hyperbolic it has to be larger in size than ε₂ in both, and no such range is 0.05 eV wide. Within that stretch it comes nearest at 3.60 eV, where ε is −2.4 + 4.1i along b and 2.4 + 4.1i nearly perpendicular to the ab plane."]}, "run_times": {"this_property": ["r²SCAN single point with independent-particle optics (9 atoms, 336 k-points, 148 bands, k·p interpolation between the k-points): 41 s on 16 vCPUs (AMD EPYC)."]}}